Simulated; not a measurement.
{"formula": "Mg3TeO6", "space_group": "P2_1/c", "property": "relaxed structure and formation energy", "method": {"name": "r²SCAN", "program": "dft", "known_error": "On oxides and halides in our tests, it missed measured formation enthalpies by 0.07 eV per atom and volumes by 1% on average. Its competing phases and elements may have used any of our builds. Put on one zero, their energies agreed within 0.13 meV per atom in nine of ten, but about one magnetic run in fifty ended in another state."}, "notes": ["A learned potential took the relaxation's first steps, and DFT finished it. No distortion of lower symmetry was looked for, except any that an order of spins or orbitals brings, so the crystal may be unstable against one.", "The values with spin–orbit coupling rest on a further run, with no atom moved. All the others leave it out.", "The hull is built from a list of measured and predicted phases of these elements, in the same method. Most of those were relaxed by a learned potential and then loosely by DFT, which in a few left the potential's cell as it was.", "A label such as Mg1 counts that element's sites, in the structure's order.", "The formation energy is relative to hcp Mg, trigonal Te and O₂ molecules.", "The gap in r²SCAN is typically 20 to 30% too narrow, by our tests."], "structure": {"cell": {"a": 5.126, "b": 5.285, "c": 9.14, "beta": 123.32}, "sites": [["Mg", "2a", 0, 0, 0], ["Mg", "4e", 0.2193, 0.0486, 0.7295], ["Te", "2d", 0.5, 0, 0.5], ["O", "4e", 0.1376, 0.1789, 0.4511], ["O", "4e", 0.2374, 0.7037, 0.4102], ["O", "4e", 0.4008, 0.0849, 0.2689]], "relaxed_in": "r²SCAN", "before_relaxation": {"source": "a calculated one from the Open Quantum Materials Database", "space_group": "P2_1/c", "cell": {"a": 5.138, "b": 5.274, "c": 9.154, "beta": 123.44}, "sites": [["Mg", "2a", 0, 0, 0], ["Mg", "4e", 0.2201, 0.047, 0.7283], ["Te", "2d", 0.5, 0, 0.5], ["O", "4e", 0.1352, 0.1789, 0.4523], ["O", "4e", 0.235, 0.7011, 0.4087], ["O", "4e", 0.3991, 0.0874, 0.2674]]}}, "values": {"formation_energy_eV_per_atom": -2.287, "energy_above_hull_meV_per_atom": 49, "cohesive_energy_eV_per_atom": 4.73, "band_gap_eV": 4.05, "gap_is_direct": false, "least_direct_gap_eV": 4.19, "density_g_per_cm3": 4.76, "volume_Å3_per_atom": 10.34, "magnetic_order": "none", "formation_energy_with_spin_orbit_eV_per_atom": -2.28, "band_gap_with_spin_orbit_eV": 4.06, "least_direct_gap_with_spin_orbit_eV": 4.19, "dimensions_of_bonding": 3, "is_polar": false, "nearest_neighbours_Å": {"Te–O": 1.91, "Mg–O": 1.98}, "neighbours": {"Mg1": "6 O (2 at 1.98, 2 at 2.10 and 2 at 2.22 Å) [MgO₆ octahedron, uneven bonds, angles 81 to 99°]", "Mg2": "7 O (4 at 2.05 to 2.09 and 3 at 2.35 to 2.70 Å) [1 more O at 3.03 Å]", "Te": "6 O (2 at 1.91 and 4 at 1.93 Å) [TeO₆ octahedron, angles 87 to 93°]", "O1": "1 Te at 1.91 Å and 4 Mg (2 at 1.98 to 2.05 and 2 at 2.44 to 2.70 Å)", "O2": "1 Te at 1.93 Å and 3 Mg (1 at 2.08, 1 at 2.10 and 1 at 2.35 Å)", "O3": "1 Te at 1.93 Å and 3 Mg (1 at 2.06, 1 at 2.09 and 1 at 2.22 Å)"}, "shortest_distances_of_other_pairs_Å": {"Mg–Mg": 2.96}, "lowest_mixture_of_other_formulas": [{"formula": "Mg2TeO5", "space_group": "C2/c", "share_of_atoms": 0.8, "formation_energy_eV_per_atom": -2.116, "structure_is_from": "Alexandria"}, {"formula": "MgO", "space_group": "Fm-3m", "share_of_atoms": 0.2, "formation_energy_eV_per_atom": -2.973, "structure_is_from": "the Materials Project"}], "energy_above_that_mixture_meV_per_atom": 0}, "measured": ["Measured on Mg3TeO6 (R-3): density 4.45 g/cm³ (single crystal, X-ray density, X-ray diffraction).", "Measured on Mg3TeO6 (rhombohedral Mg3TeO6 type, R-3): density 4.47 g/cm³ (X-ray density)."], "notes_on_the_results": {"notes": ["Through its 6 O, Mg1 shares faces with 2 Mg, edges with 2 Mg, and corners with 4 Mg (Mg–O–Mg 104 to 114°) and 6 Te. Through its 7 O, Mg2 shares a face with 1 Mg, edges with 4 Mg and 3 Te, and corners with 6 Mg and 1 Te. Through its 6 O, Te shares edges with 6 Mg, and corners with 8 Mg.", "The crystal lies 49 meV per atom above another structure of this formula, one from the Materials Project in space group R-3. That structure has a formation energy of −2.336 eV per atom and 11.0 Å³ per atom, and is listed with 20 atoms in its primitive cell. On its own mesh of k-points, that structure's gap is 4.0 eV in r²SCAN. The Materials Project or the COD lists a sample in that space group.", "The relaxed crystal is itself among the listed phases, one built by analogy with a form of Ca₃TeO₆.", "No moments survive from a start with parallel spins.", "The band gap is indirect, from a point near k = (0.31, 0, −0.16) to Γ. The least direct gap lies at a point near k = (0.01, 0, 0). Here k is in the reciprocal axes of the conventional cell."]}, "run_times": {"relaxation_and_ground_state": ["The learned potential PET-MAD, first guess at the structure, which DFT may not use (20 atoms): 11 s on 4 vCPUs (AMD EPYC).", "r²SCAN single point, 2 runs (20 atoms): 8 s (36 k-points) and 18 s (48 k-points, spin-polarised) on 4 vCPUs (AMD EPYC).", "r²SCAN single point (20 atoms, 200 k-points): 9 s on 16 vCPUs (AMD EPYC).", "r²SCAN relaxation (20 atoms, 48 k-points, 5 steps): 7 s on 16 vCPUs (Intel Xeon).", "r²SCAN single point with band energies (20 atoms, 54 k-points, bands at 103 k-points): 13 s on 16 vCPUs (AMD EPYC).", "r²SCAN single point with band energies, 2 runs (20 atoms, 54 k-points, bands at 20 k-points): 11 to 15 s each on 4 vCPUs (AMD EPYC).", "r²SCAN+SOC single point with band energies (20 atoms, 36 k-points, bands at 14 k-points): 11 s on 16 vCPUs (Intel Xeon).", "Together these used 15 vCPU-minutes."]}}